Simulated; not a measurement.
{"formula": "Ag3CdCl8", "space_group": "C2/m", "property": "relaxed structure and formation energy", "method": {"name": "r²SCAN+rVV10", "program": "dft", "known_error": "On layered crystals in our tests, it missed measured formation enthalpies by 0.08 eV per atom and volumes by 1.9% on average. Its competing phases and elements may have used any of our builds. Put on one zero, their energies agreed within 0.13 meV per atom in nine of ten, but about one magnetic run in fifty ended in another state."}, "notes": ["The hull is built from a list of measured and predicted phases of these elements, in the same method. Most of those were relaxed by a learned potential and then loosely by DFT, which in a few left the potential's cell as it was.", "In our tests the cohesive energies of 22 transition metals missed by 0.4 eV per atom on average, and a compound carries its elements' errors in proportion.", "A label such as Ag1 counts that element's sites, in the structure's order.", "The formation energy is relative to fcc Ag, hcp Cd and Cl₂ molecules.", "Our list of phases has no other structure of this formula, so none was compared.", "Without a U, r²SCAN+rVV10 can turn an insulating oxide or halide with moments into a metal.", "r²SCAN+rVV10 can give a metal moments that are too large, or that the real one lacks, and can choose the wrong order."], "caution": "Some of these results are doubtful; see the notes after them.", "structure": {"cell": {"a": 12.857, "b": 7.275, "c": 6.889, "beta": 117.01}, "sites": [["Ag", "2a", 0, 0, 0], ["Ag", "4f", 0.25, 0.25, 0.5], ["Cd", "2b", 0, 0.5, 0], ["Cl", "4i", 0.2647, 0, 0.2726], ["Cl", "4i", 0.2602, 0, 0.7605], ["Cl", "8j", -0.0072, 0.2374, 0.2451]], "relaxed_in": "r²SCAN+rVV10", "before_relaxation": {"source": "a calculated one from the Alexandria database", "space_group": "C2/m", "cell": {"a": 14.28, "b": 7.372, "c": 6.892, "beta": 116.08}, "sites": [["Ag", "2a", 0, 0, 0], ["Ag", "4f", 0.25, 0.25, 0.5], ["Cd", "2b", 0, 0.5, 0], ["Cl", "4i", 0.25, 0, 0.2584], ["Cl", "4i", 0.2777, 0, 0.7745], ["Cl", "8j", 0.0001, 0.2349, 0.2503]]}}, "values": {"formation_energy_eV_per_atom": -0.771, "energy_above_hull_meV_per_atom": 18, "cohesive_energy_eV_per_atom": 2.55, "band_gap_eV": 0.0, "states_at_fermi_level_per_eV_per_atom": 0.35, "unenhanced_sommerfeld_coefficient_mJ_per_K2_per_mol_of_atoms": 0.83, "density_g_per_cm3": 4.16, "volume_Å3_per_atom": 23.92, "magnetic_order": "antiferromagnetic", "kind_of_order_is_decided_in_this_method": true, "net_moment_μB_per_formula_unit": 0.0, "dimensions_of_bonding": 2, "is_polar": false, "nearest_neighbours_Å": {"Ag–Cl": 2.45, "Cd–Cl": 2.58}, "neighbours": {"Ag1": "6 Cl (4 at 2.45 and 2 at 3.05 Å) [AgCl₆ octahedron, uneven bonds]", "Ag2": "6 Cl (2 at 2.46, 2 at 2.52 and 2 at 2.96 Å) [AgCl₆ octahedron, uneven bonds, angles 85 to 95°]", "Cd": "6 Cl (4 at 2.58 and 2 at 2.76 Å) [CdCl₆ octahedron, angles 84 to 96°]", "Cl1": "3 Ag (2 at 2.46 and 1 at 3.05 Å, the nearest two 95° apart)", "Cl2": "2 Ag at 2.52 Å and 1 Cd at 2.76 Å", "Cl3": "2 Ag at 2.45 and 2.96 Å and 1 Cd at 2.58 Å"}, "shortest_distances_of_other_pairs_Å": {"Ag–Ag": 3.64, "Ag–Cd": 3.64}, "lowest_mixture_of_other_formulas": [{"formula": "Ag3Cl5", "space_group": "C2/m", "share_of_atoms": 0.667, "formation_energy_eV_per_atom": -0.621, "structure_is_by_analogy": true}, {"formula": "CdCl2", "space_group": "R-3m", "share_of_atoms": 0.25, "formation_energy_eV_per_atom": -1.429, "structure_is_from": "the Materials Project"}, {"formula": "Cl2", "space_group": "Cmce", "share_of_atoms": 0.083, "formation_energy_eV_per_atom": -0.207, "structure_is_from": "the Materials Project"}], "energy_above_that_mixture_meV_per_atom": 18}, "notes_on_the_results": {"notes": ["DFT reaches this structure both by itself and after a learned potential has taken the relaxation's first steps. No distortion of lower symmetry was looked for, except any that an order of spins or orbitals brings, so the crystal may be unstable against one.", "The states at the Fermi level are averaged over about 0.1 eV. Its bands overlap so little that this average may be what gives it most of them, so they and the Sommerfeld coefficient are only rough.", "Through its 6 Cl, each Ag shares edges with 4 Ag and 2 Cd. Through its 6 Cl, Cd shares edges with 6 Ag.", "The strongest bonds, judged by their lengths, form layers, and the shortest contact between those is Cl–Cl at 3.43 Å.", "Any gap is under 0.05 eV, as the valence and conduction bands touch or nearly do."]}, "run_times": {"relaxation_and_ground_state": ["The learned potential PET-MAD, first guess at the structure, which DFT may not use (12 atoms): 13 s on 4 vCPUs (AMD EPYC).", "r²SCAN+rVV10 single point, 18 runs: from 10 s (12 atoms, 60 k-points, spin-polarised, light settings) to 60 s (24 atoms, 48 k-points, spin-polarised, light settings) on 4 vCPUs, summing to 7.8 min.", "r²SCAN+rVV10 single point, 2 runs (24 atoms, 50 k-points, spin-polarised, light settings): 4 s each on one H100 GPU.", "r²SCAN+rVV10 relaxation, 2 runs (spin-polarised): 64 s (24 atoms, 192 k-points, 8 steps) and 1.9 min (12 atoms, 144 k-points, 9 steps) on 16 vCPUs (AMD EPYC).", "r²SCAN+rVV10 relaxation, 2 runs (12 atoms, spin-polarised): 37 s (60 k-points, 2 steps) and 2.6 min (48 k-points, 6 steps) on 4 vCPUs.", "r²SCAN+rVV10 relaxation, 2 runs (12 atoms, spin-polarised, 2 steps): 4 s (336 k-points) and 4 s (384 k-points) on one H100 GPU.", "r²SCAN+rVV10 single point with band energies (24 atoms, 192 k-points, bands at 140 k-points, spin-polarised): 60 s on 16 vCPUs (AMD EPYC).", "Together these used 1.8 vCPU-hours and 15 s of an H100."]}}